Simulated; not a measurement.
{"formula": "OsSi", "space_group": "P2_13", "property": "Mössbauer parameters", "of": {"nucleus": "189Os"}, "method": {"name": "r²SCAN", "program": "dft", "known_error": "These runs use's own PAW data, which differ from the ground state's."}, "notes": ["The parameters are for atoms at rest. Velocities are for the γ ray of 36.2 keV. The coupling is eQVzz, for the ground level's tabulated quadrupole moment Q of +860 mb (Stone, IAEA, INDC(NDS)-0833, 2021).", "The isomer shift is against a source of ¹⁸⁹Ir, from the density at the nucleus by a straight line that is fitted to the measured shifts of 5 sites. So few sites, none of them in an alloy, make the known error itself unsure, and three of them are complex ions, which we calculated in salts of our own choice. We haven't compared this nucleus's calculated couplings with measured ones.", "Spin–orbit coupling is left out, which can move the gradients at and beside Os. In our tests it moved some heavy elements' by next to nothing, and Bi's in Bi₂Se₃ by over half.", "The remaining notes are on the crystal's structure and ground state.", "In an intermetallic compound, boride, carbide or silicide of a transition metal, the gap in r²SCAN can be too wide as well as too narrow.", "With spin–orbit coupling a gap in r²SCAN is usually too narrow, so it needn't be nearer the real one than the gap without."], "values": {"sites": {"Os": {"isomer_shift_mm_per_s": 0.91, "quadrupole_coupling_mm_per_s": 17.51, "Vzz_1e21_V_per_m2": 24.6, "asymmetry": 0, "Vzz_axis": "along ⟨111⟩ (towards a neighbouring Si)"}}}, "structure": {"cell": {"a": 4.758}, "sites": [["Os", "4a", 0.1264, 0.1264, 0.1264], ["Si", "4a", 0.4145, 0.4145, 0.4145]], "relaxed_in": "r²SCAN", "starting_structure": "a measured one from the Crystallography Open Database"}, "ground_state": {"method": "r²SCAN", "program": "dft", "energy_above_hull_meV_per_atom": 0, "magnetic_order": "none"}, "notes_on_the_results": {"notes": ["By Löwdin's projections in the DFT code, Os's d orbitals hold 7.23 electrons, and dxy + dx²−y² − (dxz + dyz)/2 − dz² is +0.24, with z along the axis of Vzz. These counts move charge from anions to cations, so they compare only between sites with like neighbours, and to about 0.03 electron. A positive imbalance makes Vzz more positive, but uneven p orbitals, which aren't counted, often outweigh it."]}, "run_times": {"this_property": ["r²SCAN single point with electric field gradients (8 atoms, 432 k-points): 13 s on 4 vCPUs (Intel Xeon).", "r²SCAN single point (8 atoms, 432 k-points): 9 s on 4 vCPUs (AMD EPYC).", "Together these used 88 vCPU-seconds."]}}